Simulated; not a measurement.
{"formula": "BaSn2Te4", "space_group": "I422", "property": "band gap", "method": {"name": "HSE06, without phonons or spin–orbit coupling, but for the values that name the coupling", "program": "dft", "known_error": "In our tests HSE06 closed several narrow gaps, of up to 0.3 eV, and an optical one of 0.75 eV. A zero can also be false where the real crystal has a lower symmetry."}, "notes": ["The calculation keeps the crystal's symmetry, so it could miss a gap that needs orbitals or charges to order, or atoms to pair."], "values": {"band_gap_eV": 0.0, "band_gap_with_spin_orbit_eV": 0.0}, "structure": {"cell": {"a": 8.498, "c": 7.31}, "sites": [["Ba", "2a", 0, 0, 0], ["Sn", "4c", 0, 0.5, 0], ["Te", "8j", 0.1895, 0.6895, 0.25]], "relaxed_in": "r²SCAN+rVV10", "starting_structure": "a calculated one from the Alexandria database"}, "ground_state": {"method": "r²SCAN+rVV10", "program": "dft", "energy_above_hull_meV_per_atom": 98, "band_gap_eV": 0.0, "band_gap_with_spin_orbit_eV": 0.0, "magnetic_order": "none"}, "notes_on_the_results": {"notes": ["When HSE06 is made self-consistent with spin–orbit coupling, there is still no gap."]}, "run_times": {"this_property": ["HSE06 single point with band energies (7 atoms, 4×4×4 k-mesh, bands at 5 k-points): 28 s on 16 vCPUs (AMD EPYC).", "r²SCAN+SOC single point with band energies (7 atoms, 5×5×5 k-mesh, with a search for the band edges over many further k-points): 12 s on 16 vCPUs (AMD EPYC).", "HSE06+SOC single point with band energies (7 atoms, 4×4×4 k-mesh, bands at 3 k-points): 2.9 min on 32 vCPUs (AMD EPYC).", "r²SCAN single point, 2 runs (7 atoms): 7 s (32 k-points) and 16 s (7×7×7 k-mesh) on 4 vCPUs (AMD EPYC).", "r²SCAN single point with band energies (7 atoms, 192 k-points, bands at 84 k-points): 26 s on 4 vCPUs (AMD EPYC).", "Together these used 1.8 vCPU-hours."]}}